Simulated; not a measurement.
{"formula": "Sc2HfIr5B2", "space_group": "P4/mbm", "property": "Mössbauer parameters", "of": {"nucleus": "193Ir"}, "method": {"name": "r²SCAN", "program": "dft", "known_error": "These runs use's own PAW data, which differ from the ground state's."}, "notes": ["Spin–orbit coupling is left out, which can move the gradients at and beside Hf and Ir. In our tests it moved some heavy elements' by next to nothing, and Bi's in Bi₂Se₃ by over half.", "The line was fitted to shifts from −2.26 to +0.26 mm/s, so one outside that range may be further off."], "structure": {"cell": {"a": 9.46, "c": 3.174}, "sites": [["Sc", "4g", 0.1756, 0.6756, 0], ["Hf", "2a", 0, 0, 0], ["Ir", "2c", 0, 0.5, 0.5], ["Ir", "8j", 0.0715, 0.2228, 0.5], ["B", "4g", 0.3803, 0.8803, 0]], "relaxed_in": "r²SCAN", "starting_structure": "a calculated one from the Alexandria database"}, "values": {"sites": {"Ir1": {"isomer_shift_mm_per_s": 0.31, "quadrupole_splitting_mm_per_s": 3.13, "Vzz_1e21_V_per_m2": 18.9, "asymmetry": 0.68, "Vzz_axis": "along c"}, "Ir2": {"isomer_shift_mm_per_s": 0.29, "quadrupole_splitting_mm_per_s": 2.55, "Vzz_1e21_V_per_m2": 16.1, "asymmetry": 0.43, "Vzz_axis": "along c"}}, "mean_isomer_shift_mm_per_s": 0.29}, "ground_state": {"method": "r²SCAN", "program": "dft", "energy_above_hull_meV_per_atom": 14, "magnetic_order": "none"}, "notes_on_the_results": {"notes": ["The parameters are for atoms at rest. Velocities are for the γ ray of 73 keV. The splitting has the sign of eQVzz, for the ground level's tabulated quadrupole moment Q of +751 mb (Stone, IAEA, INDC(NDS)-0833, 2021). A site's number counts its element's sites in the structure's order.", "By Löwdin's projections in the DFT code, Ir1's d orbitals hold 7.89 electrons, and dxy + dx²−y² − (dxz + dyz)/2 − dz² is −0.01, with z along the axis of Vzz; Ir2's d orbitals hold 7.95 electrons, and dxy + dx²−y² − (dxz + dyz)/2 − dz² is +0.01, with z along the axis of Vzz. These counts move charge from anions to cations, so they compare only between sites with like neighbours, and to about 0.03 electron. A positive imbalance makes Vzz more positive, but uneven p orbitals, which aren't counted, often outweigh it.", "The isomer shift is against Ir metal, from the density at the nucleus by a straight line that is fitted to the measured shifts of 7 sites. So few sites make the known error itself unsure, and five of them are complex ions, which we calculated in salts of our own choice."]}, "run_times": {"this_property": ["r²SCAN single point with electric field gradients (20 atoms, 640 k-points): 2.0 min on 4 vCPUs (Intel Xeon).", "r²SCAN single point with electric field gradients on a coarser k-mesh as a check (20 atoms, 324 k-points): 47 s on 4 vCPUs (Intel Xeon).", "r²SCAN single point (20 atoms, 324 k-points): 15 s on 16 vCPUs (AMD EPYC).", "Together these used 15 vCPU-minutes."]}}